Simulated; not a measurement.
{"formula": "K6PtF12", "space_group": "R-3", "property": "Bader charges", "method": {"name": "r²SCAN, with Bader's analysis of the density", "program": "our DFT code", "known_error": "In our tests on over 100 crystals, our DFT code's and VASP's mean charges of an element differed by 0.01 e in the median, and by about 0.3 e at most, in perchlorates, where our DFT code's match a calculation with all the electrons."}, "notes": ["A Bader charge is not an oxidation state: in a salt it's usually smaller, and in an alloy it also counts how the atoms share the space.", "Our own script averages the atoms' charges, and gives any maximum of the density on a bond between two like atoms of a non-metal or metalloid to those atoms.", "Electrons between the atoms, as in an electride, count as an atom's unless the density has a maximum there.", "The values leave out spin–orbit coupling.", "The remaining notes are on the crystal's structure and ground state.", "Without a U, r²SCAN can turn an insulating oxide or halide with moments into a metal.", "r²SCAN can give a metal moments that are too large, or that the real one lacks, and can choose the wrong order."], "caution": "The crystal's structure or ground state is in some doubt; see the notes after the results.", "structure": {"cell": {"a": 10.953, "c": 10.395}, "sites": [["K", "18f", 0.0736, 0.2635, 0.6513], ["Pt", "3a", 0, 0, 0], ["F", "18f", 0.0452, 0.1663, 0.8973], ["F", "18f", 0.0722, 0.2535, 0.3979]], "relaxed_in": "r²SCAN", "starting_structure": "a calculated one from the Alexandria database"}, "values": {"mean_charges_e": {"K": 0.9, "Pt": 2.02, "F": -0.62}, "mean_basin_volumes_Å3": {"K": 19.6, "Pt": 12.5, "F": 17.1}}, "ground_state": {"method": "r²SCAN", "program": "our DFT code", "energy_above_hull_meV_per_atom": 64, "magnetic_order": "ferromagnetic", "kind_of_order_is_decided_in_this_method": false}, "notes_on_the_results": {"notes": ["The basins leave out 7% of the cell, where the density is under 0.001 electrons per bohr³.", "The remaining notes are on the crystal's structure and ground state.", "The magnetic order is undecided, since the lowest states are too close to rank with confidence.", "The ground state's Fermi level lies less than 0.1 eV below a gap of about 3.1 eV, with 2 holes between them for every 19 atoms.", "Spin–orbit coupling takes the ground state's density of states at the Fermi level from 0.67 to 0.98 per eV per atom. So large a change may come from a sharp peak, and is then unreliable."]}, "run_times": {"this_property": ["Our DFT code, r²SCAN single point with Bader charges (19 atoms, 324 k-points, spin-polarised): 48 s on 16 vCPUs (AMD EPYC)."]}}